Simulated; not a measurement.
{"formula": "Ti8In2Sb", "space_group": "C2/m", "property": "altermagnetism and spin splitting", "method": {"name": "r²SCAN", "program": "dft", "known_error": "Its classing of a given order agreed with a second analysis for all 137 antiferromagnets in our tests, so it is as sure as the calculated order and structure."}, "notes": ["The values leave out spin–orbit coupling.", "The remaining notes are on the crystal's structure and ground state.", "r²SCAN can give a metal moments that are too large, or that the real one lacks, and can choose the wrong order."], "structure": {"cell": {"a": 15.307, "b": 3.966, "c": 6.928, "beta": 107.07}, "sites": [["Ti", "4i", 0.0815, 0, 0.4428], ["Ti", "4i", 0.183, 0, 0.9293], ["Ti", "4i", 0.3687, 0, 0.8143], ["Ti", "4i", 0.449, 0, 0.2747], ["In", "4i", 0.2755, 0, 0.359], ["Sb", "2a", 0, 0, 0]], "relaxed_in": "r²SCAN", "starting_structure": "a calculated one from the Alexandria database"}, "values": {"is_altermagnet": false, "largest_spin_moment_within_a_sphere_μB": 0.88}, "ground_state": {"method": "r²SCAN", "program": "dft", "energy_above_hull_meV_per_atom": 33, "magnetic_order": "antiferromagnetic"}, "notes_on_the_results": {"notes": ["In the calculated order, spins are parallel out to 2.81 Å, and opposed in all of the Ti1–Ti1 pairs at 2.83 Å and in all of the Ti1–Ti3 pairs at 2.91 Å. That leaves out the Ti atoms with smaller moments. An element's sites are numbered as they come in the structure. The real crystal's pattern can be another.", "It isn't an altermagnet, since a translation takes one spin's atoms to the other's, which makes the two spins' bands the same at every k-point. None of the orders that were searched is one."]}}